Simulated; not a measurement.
{"formula": "MgRuSn2", "space_group": "Cmcm", "property": "Mössbauer parameters", "of": {"nucleus": "99Ru"}, "method": {"name": "r²SCAN", "program": "dft", "known_error": "In our tests its isomer shifts missed 11 measured ones by 0.06 mm/s on average, of a range of 1.9."}, "notes": ["The parameters are for atoms at rest. Velocities are for the γ ray of 89.4 keV. The coupling is eQVzz, for the excited level's tabulated quadrupole moment Q of +231 mb (Stone, IAEA, INDC(NDS)-0833, 2021).", "The hyperfine field rests on the calculated magnetic order, leaves out its orbital and dipolar parts, which can be as large, and isn't given as a value. In our tests on two oxides, with parallel spins, it was 0.9 and 2.9 times the measured one.", "The isomer shift is against Ru metal, from the density at the nucleus by a straight line that is fitted to the measured shifts of 11 sites. Four of those are complex ions, which we calculated in salts of our own choice. We haven't compared this nucleus's calculated couplings with measured ones.", "Spin–orbit coupling is left out, which can move the gradients at and beside Sn. In our tests it moved some heavy elements' by next to nothing, and Bi's in Bi₂Se₃ by over half.", "The gradients are those of the magnetic state, whose order, uneven filling of the orbitals or slight distortion can give a site a gradient or an asymmetry that the structure's symmetry forbids."], "caution": "The crystal's structure or ground state is in some doubt; see the notes after the results.", "values": {"sites": {"Ru": {"isomer_shift_mm_per_s": -0.6, "quadrupole_coupling_mm_per_s": 0.6, "Vzz_1e21_V_per_m2": 7.77, "asymmetry": 0.11, "Vzz_axis": "along a", "contact_hyperfine_field_T": null}}}, "structure": {"cell": {"a": 3.583, "b": 10.439, "c": 8.488}, "sites": [["Mg", "4c", 0, 0.0563, 0.25], ["Ru", "4c", 0, 0.7728, 0.25], ["Sn", "8f", 0, 0.3628, 0.0382]], "relaxed_in": "r²SCAN", "starting_structure": "a calculated one from the Alexandria database"}, "ground_state": {"method": "r²SCAN", "program": "dft", "energy_above_hull_meV_per_atom": 16, "magnetic_order": "antiferromagnetic"}, "notes_on_the_results": {"notes": ["At Ru the calculation gives a contact hyperfine field of size 0.9 T.", "By Löwdin's projections, Ru's d orbitals hold 7.75 electrons, and dxy + dx²−y² − (dxz + dyz)/2 − dz² is +0.07, with z along the axis of Vzz. These counts move charge from anions to cations, so they compare only between sites with like neighbours, and to about 0.03 electron. A positive imbalance makes Vzz more positive, but uneven p orbitals, which aren't counted, often outweigh it.", "The remaining notes are on the crystal's structure and ground state.", "Only some starts reach its moments, and DFT often gives such a metal moments that the real one lacks, so this one's may not be real."]}, "run_times": {"this_property": ["r²SCAN single point with electric field gradients, 2 runs (16 atoms, spin-polarised): 52 s (280 k-points) and 2.7 min (600 k-points) on 16 vCPUs (AMD EPYC).", "r²SCAN single point (16 atoms, 288 k-points, spin-polarised): 66 s on 16 vCPUs (AMD EPYC).", "Together these used 74 vCPU-minutes."]}}